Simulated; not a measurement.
{"series": "added X (6.1 per nm², or 1/3 for each (1×1) cell of the unreconstructed face), on bare Cu(111)", "what_changes": "the halogen X", "about": "These values are gathered from the members' own records, and the series may have further members that aren't given here. A pair of members is compared in the methods that have both. The methods disagree on it if two put it in opposite orders, each by more than any stated margin, and it's otherwise too close to tell if one is within that margin. Signs are counted likewise. A percentage is null where the mean size is within the margin. Agreement between methods doesn't show that they're right.", "quantities": [{"quantity": "the mean energy of 1/2 X₂(g) → X(surface), in eV", "methods_and_checks": ["r²SCAN+rVV10, on the lowest structures that a search on learned potentials and DFT's relaxations found. A mean or a change counts from the starting surface. RPBE and rev-vdW-DF2 are single points on the r²SCAN+rVV10 structures and lattice, and of those only rev-vdW-DF2 has dispersion. The cell keeps the untreated lattice, so a modified layer can be strained. Energies have no zero-point, thermal or spin–orbit terms, and none is a barrier. Against measurements, r²SCAN+rVV10 overbound atoms on metals by a mean 12% of their bonds (28% for halogens), where RPBE erred by 5%, and its shifts of levels were off by 38%. Both missed our marks."], "members": [{"member": "F", "note": "The added atoms lie on the surface, and break none of its back bonds.", "r²SCAN+rVV10": -3.18, "RPBE": -2.44, "rev-vdW-DF2": -2.8}, {"member": "Cl", "note": "The added atoms lie on the surface, and break none of its back bonds.", "r²SCAN+rVV10": -2.34, "RPBE": -1.49, "rev-vdW-DF2": -1.96}, {"member": "Br", "note": "The added atoms lie on the surface, and break none of its back bonds.", "r²SCAN+rVV10": -2.23, "RPBE": -1.34, "rev-vdW-DF2": -1.86}, {"member": "I", "note": "The added atoms lie on the surface, and break none of its back bonds.", "r²SCAN+rVV10": -2.07, "RPBE": -1.11, "rev-vdW-DF2": -1.73}], "agreement": {"margin": 0.03, "all methods": {"on_each_member's_sign": {"agree": 4, "disagree": 0}, "on_each_pair's_order": {"agree": 6, "disagree": 0}}, "RPBE against r²SCAN+rVV10": {"on_each_member's_sign": {"agree": 4, "disagree": 0}, "on_each_pair's_order": {"agree": 6, "disagree": 0}, "mean_difference": 0.86, "mean_absolute_difference_as_percent_of_the_mean_size": 35.0, "mean_absolute_difference_in_changes_between_members_as_percent_of_their_mean_size": 20.3}, "rev-vdW-DF2 against r²SCAN+rVV10": {"on_each_member's_sign": {"agree": 4, "disagree": 0}, "on_each_pair's_order": {"agree": 6, "disagree": 0}, "mean_difference": 0.367, "mean_absolute_difference_as_percent_of_the_mean_size": 15.0, "mean_absolute_difference_in_changes_between_members_as_percent_of_their_mean_size": 3.8}}}, {"quantity": "the change of the work function, in eV", "methods_and_checks": ["r²SCAN+rVV10, on the lowest structures that a search on learned potentials and DFT's relaxations found. A mean or a change counts from the starting surface. RPBE and rev-vdW-DF2 are single points on the r²SCAN+rVV10 structures and lattice, and of those only rev-vdW-DF2 has dispersion. The cell keeps the untreated lattice, so a modified layer can be strained. Energies have no zero-point, thermal or spin–orbit terms, and none is a barrier. Against measurements, r²SCAN+rVV10 overbound atoms on metals by a mean 12% of their bonds (28% for halogens), where RPBE erred by 5%, and its shifts of levels were off by 38%. Both missed our marks."], "members": [{"member": "F", "r²SCAN+rVV10": 0.94, "RPBE": 0.93, "rev-vdW-DF2": 0.96}, {"member": "Cl", "r²SCAN+rVV10": 0.41, "RPBE": 0.46, "rev-vdW-DF2": 0.38}, {"member": "Br", "r²SCAN+rVV10": 0.17, "RPBE": 0.19, "rev-vdW-DF2": 0.11}, {"member": "I", "r²SCAN+rVV10": -0.23, "RPBE": -0.2, "rev-vdW-DF2": -0.28}], "agreement": {"margin": 0.03, "all methods": {"on_each_member's_sign": {"agree": 4, "disagree": 0}, "on_each_pair's_order": {"agree": 6, "disagree": 0}}, "RPBE against r²SCAN+rVV10": {"on_each_member's_sign": {"agree": 4, "disagree": 0}, "on_each_pair's_order": {"agree": 6, "disagree": 0}, "mean_difference": 0.0225, "mean_absolute_difference_as_percent_of_the_mean_size": 6.3, "mean_absolute_difference_in_changes_between_members_as_percent_of_their_mean_size": 5.1}, "rev-vdW-DF2 against r²SCAN+rVV10": {"on_each_member's_sign": {"agree": 4, "disagree": 0}, "on_each_pair's_order": {"agree": 6, "disagree": 0}, "mean_difference": -0.03, "mean_absolute_difference_as_percent_of_the_mean_size": 9.1, "mean_absolute_difference_in_changes_between_members_as_percent_of_their_mean_size": 6.9}}}, {"quantity": "the energy to take off Cu(g), in eV", "methods_and_checks": ["r²SCAN+rVV10. Each value is one local removal from the lowest structure that a search found, with ligands from within 5 Å. What stays behind was only relaxed, so a value is an upper bound, and can jump by several eV between members with the atom that was within reach and how well its hole heals. All the methods share those structures, so their agreement doesn't make such a jump a trend in etching. None has been checked against a measurement. RPBE and rev-vdW-DF2 are single points on the r²SCAN+rVV10 structures and lattice, and of those only rev-vdW-DF2 has dispersion. The cell keeps the untreated lattice, so a modified layer can be strained. Energies have no zero-point, thermal or spin–orbit terms, and none is a barrier."], "members": [{"member": "F", "note": "Bonds cut: 9 Cu–Cu and 1 Cu–F.", "r²SCAN+rVV10": 4.62, "RPBE": 3.16, "rev-vdW-DF2": 3.92}, {"member": "Cl", "note": "Bonds cut: 9 Cu–Cu and 1 Cu–Cl.", "r²SCAN+rVV10": 4.63, "RPBE": 3.23, "rev-vdW-DF2": 3.96}, {"member": "Br", "note": "Bonds cut: 9 Cu–Cu and 1 Cu–Br.", "r²SCAN+rVV10": 4.68, "RPBE": 3.3, "rev-vdW-DF2": 4.02}, {"member": "I", "note": "Bonds cut: 9 Cu–Cu and 1 Cu–I.", "r²SCAN+rVV10": 4.75, "RPBE": 3.38, "rev-vdW-DF2": 4.09}], "agreement": {"margin": 0.03, "all methods": {"on_each_member's_sign": {"agree": 4, "disagree": 0}, "on_each_pair's_order": {"agree": 5, "disagree": 0, "too_close_to_tell": 1}}, "RPBE against r²SCAN+rVV10": {"on_each_member's_sign": {"agree": 4, "disagree": 0}, "on_each_pair's_order": {"agree": 5, "disagree": 0, "too_close_to_tell": 1}, "mean_difference": -1.4, "mean_absolute_difference_as_percent_of_the_mean_size": 30.0, "mean_absolute_difference_in_changes_between_members_as_percent_of_their_mean_size": 65.9}, "rev-vdW-DF2 against r²SCAN+rVV10": {"on_each_member's_sign": {"agree": 4, "disagree": 0}, "on_each_pair's_order": {"agree": 5, "disagree": 0, "too_close_to_tell": 1}, "mean_difference": -0.673, "mean_absolute_difference_as_percent_of_the_mean_size": 14.4, "mean_absolute_difference_in_changes_between_members_as_percent_of_their_mean_size": 29.5}}}, {"quantity": "the energy to take off CuX(g), in eV", "methods_and_checks": ["r²SCAN+rVV10. Each value is one local removal from the lowest structure that a search found, with ligands from within 5 Å. What stays behind was only relaxed, so a value is an upper bound, and can jump by several eV between members with the atom that was within reach and how well its hole heals. All the methods share those structures, so their agreement doesn't make such a jump a trend in etching. None has been checked against a measurement. RPBE and rev-vdW-DF2 are single points on the r²SCAN+rVV10 structures and lattice, and of those only rev-vdW-DF2 has dispersion. The cell keeps the untreated lattice, so a modified layer can be strained. Energies have no zero-point, thermal or spin–orbit terms, and none is a barrier."], "members": [{"member": "F", "note": "Bonds cut: 9 Cu–Cu and 2 Cu–F. It had 1 of its 1 ligand already. With the rest in its lowest known form it would be 4.28 eV in r²SCAN+rVV10.", "r²SCAN+rVV10": 4.51, "RPBE": 2.69, "rev-vdW-DF2": 3.64}, {"member": "Cl", "note": "Bonds cut: 9 Cu–Cu and 2 Cu–Cl. It had 1 of its 1 ligand already. With the rest in its lowest known form it would be 4.37 eV in r²SCAN+rVV10.", "r²SCAN+rVV10": 4.58, "RPBE": 2.65, "rev-vdW-DF2": 3.8}, {"member": "Br", "note": "Bonds cut: 9 Cu–Cu and 2 Cu–Br. It had 1 of its 1 ligand already. With the rest in its lowest known form it would be 4.55 eV in r²SCAN+rVV10.", "r²SCAN+rVV10": 4.71, "RPBE": 2.71, "rev-vdW-DF2": 3.93}, {"member": "I", "note": "Bonds cut: 9 Cu–Cu and 2 Cu–I. It had 1 of its 1 ligand already. With the rest in its lowest known form it would be 4.65 eV in r²SCAN+rVV10.", "r²SCAN+rVV10": 4.79, "RPBE": 2.62, "rev-vdW-DF2": 4.0}], "agreement": {"margin": 0.03, "all methods": {"on_each_member's_sign": {"agree": 4, "disagree": 0}, "on_each_pair's_order": {"agree": 1, "disagree": 3, "too_close_to_tell": 2}}, "RPBE against r²SCAN+rVV10": {"on_each_member's_sign": {"agree": 4, "disagree": 0}, "on_each_pair's_order": {"agree": 1, "disagree": 3, "too_close_to_tell": 2}, "mean_difference": -1.98, "mean_absolute_difference_as_percent_of_the_mean_size": 42.6, "mean_absolute_difference_in_changes_between_members_as_percent_of_their_mean_size": 115.5}, "rev-vdW-DF2 against r²SCAN+rVV10": {"on_each_member's_sign": {"agree": 4, "disagree": 0}, "on_each_pair's_order": {"agree": 6, "disagree": 0}, "mean_difference": -0.805, "mean_absolute_difference_as_percent_of_the_mean_size": 17.3, "mean_absolute_difference_in_changes_between_members_as_percent_of_their_mean_size": 28.9}}}, {"quantity": "the energy to take off CuX₂(g), in eV", "methods_and_checks": ["r²SCAN+rVV10. Each value is one local removal from the lowest structure that a search found, with ligands from within 5 Å. What stays behind was only relaxed, so a value is an upper bound, and can jump by several eV between members with the atom that was within reach and how well its hole heals. All the methods share those structures, so their agreement doesn't make such a jump a trend in etching. None has been checked against a measurement. RPBE and rev-vdW-DF2 are single points on the r²SCAN+rVV10 structures and lattice, and of those only rev-vdW-DF2 has dispersion. The cell keeps the untreated lattice, so a modified layer can be strained. Energies have no zero-point, thermal or spin–orbit terms, and none is a barrier."], "members": [{"member": "F", "note": "Bonds cut: 9 Cu–Cu and 5 Cu–F. It had 1 of its 2 ligands, and took 1 from other atoms. With the rest in its lowest known form it would be 4.45 eV in r²SCAN+rVV10.", "r²SCAN+rVV10": 4.62, "RPBE": 2.61, "rev-vdW-DF2": 3.82}, {"member": "Cl", "note": "Bonds cut: 9 Cu–Cu and 5 Cu–Cl. It had 1 of its 2 ligands, and took 1 from other atoms. With the rest in its lowest known form it would be 5.01 eV in r²SCAN+rVV10.", "r²SCAN+rVV10": 5.18, "RPBE": 2.81, "rev-vdW-DF2": 4.35}, {"member": "Br", "note": "Bonds cut: 5 Cu–Br and 9 Cu–Cu. It had 1 of its 2 ligands, and took 1 from other atoms.", "r²SCAN+rVV10": 5.42, "RPBE": 2.9, "rev-vdW-DF2": 4.55}, {"member": "I", "note": "Bonds cut: 9 Cu–Cu and 5 Cu–I. It had 1 of its 2 ligands, and took 1 from other atoms.", "r²SCAN+rVV10": 5.61, "RPBE": 2.76, "rev-vdW-DF2": 4.7}], "agreement": {"margin": 0.03, "all methods": {"on_each_member's_sign": {"agree": 4, "disagree": 0}, "on_each_pair's_order": {"agree": 4, "disagree": 2}}, "RPBE against r²SCAN+rVV10": {"on_each_member's_sign": {"agree": 4, "disagree": 0}, "on_each_pair's_order": {"agree": 4, "disagree": 2}, "mean_difference": -2.44, "mean_absolute_difference_as_percent_of_the_mean_size": 46.8, "mean_absolute_difference_in_changes_between_members_as_percent_of_their_mean_size": 83.2}, "rev-vdW-DF2 against r²SCAN+rVV10": {"on_each_member's_sign": {"agree": 4, "disagree": 0}, "on_each_pair's_order": {"agree": 6, "disagree": 0}, "mean_difference": -0.853, "mean_absolute_difference_as_percent_of_the_mean_size": 16.4, "mean_absolute_difference_in_changes_between_members_as_percent_of_their_mean_size": 11.5}}}]}